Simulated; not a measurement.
{"material": "amorphous Ti₀.₆Ca₀.₄O₁.₆ on monolayer MoS₂", "family": "amorphous insulators on monolayer channels", "design": {"channel": "MoS2", "host": "Ti", "guest": "Ca", "share": 0.4, "nitrogen": 0}, "what": "one periodic stack of amorphous Ti₀.₆Ca₀.₄O₁.₆ and monolayer MoS₂, with two interfaces", "formula": "Ca18Mo12Ti27H8O76S24", "method": "A stack is periodic, with one perfect trigonal prismatic sheet of 12 formula units between the two faces of a film of the insulator. The film was melted and quenched alone by the learned potential PET-MAD, with every mass set to 25 u, and four hydrogens on each face, which extra anions balance (two H₂O in an oxide). Restraints kept it within 21 Å, the anions apart, and each hydrogen on an anion near its face. That potential, with D3's dispersion, laid the sheet on the film and set the stack's height. Then r²SCAN+rVV10 relaxed its atoms for up to about eight steps at Γ, and r²SCAN at one other k-point lined up the sheet and the film's middle by the potentials at their atoms. The insulator's edges are medians over 6 cells of the glass alone, which PET-MAD quenched and r²SCAN relaxed. They are from PBE0 with 1/ε∞ of exact exchange, in one snapshot of PET-MAD's zero-point and 300 K vibrations. The sheet is cut from the 2H crystal, as r²SCAN+rVV10 relaxes that. Its edges are the free sheet's in HSE06, each moved as spin–orbit coupling moves r²SCAN's. The code is our DFT code, but for the crystal, the spin–orbit shifts and the glass's ε∞, which are VASP's.", "check_against_measurements": {"summary": "This method failed its check, against 20 barriers for holes by photoemission on MoS₂ and WS₂ of one or more layers. A change of insulator was 1.31 eV off (root mean square), where 0.5 was allowed and predicting no change gives 1.28. The values were 1.0 eV off, and the worst, one each of TiO₂ and ZnO, 2.5 eV. Three changes of channel on silica were 0.95 eV off, against 0.57. Six conduction edges by internal photoemission were from 0.4 eV too low to 1.4 eV too high. These figures are from before hydrogen was tethered to the anions in the melt. The channel's gap, which the barrier for electrons subtracts, is unchecked, as are the density, the permittivity and the bonds.", "properties": {}}, "caveats": ["The barriers rest on the dipoles of the film's faces, which the potential and the assumed amount of hydrogen set, and the standard errors leave that out. The potential feels no long-range field, and nothing keeps a film unpolarised. So a stack's barriers are for the film's middle, between faces whose own can differ by 2 eV. An insulator that is grown on a sheet may meet it quite differently, and its screening of the sheet's gap isn't included.", "A stack has a gap if r²SCAN gives it over 0.3 eV at its one k-point. The others are averaged in, and the mean is unsound if they are the majority.", "By our own rule, a cell is partly crystallised if its cations' strongest Bragg peak is over half a perfect crystal's. Glassy ones have 0.15 to 0.4 of it, and some lie between.", "The hybrid's gaps of these glasses can miss those of real films by about 2 eV either way. Silica's is 9.9 eV against a measured 8.9 (Afanas'ev and Stesmans, 2000).", "The quick quench leaves defects in some films, such as molecules of water, or silicon with under four anions."], "against_photoemission": "This very pair wasn't compared. In the check's TiO₂ on monolayer MoS₂, the barrier for holes is within 0.1 eV of one group's measured value. In the check's TiO₂ on multilayer MoS₂, the barrier for holes is 2.49 eV above one group's measured value. Those two groups' measurements conflict by about 2.5 eV, once the calculated change with thickness is allowed for. This design may miss by another amount.", "this_stack": {"electron_barrier_ev": 2.507, "hole_barrier_ev": 0.893, "r2scan_gap_at_one_k_point_ev": 2.034}, "mean_of_all_stacks": {"electron_barrier_ev": 2.148, "hole_barrier_ev": 1.252, "percent_with_a_gap": 100.0}, "partly_crystallised": false, "strongest_bragg_peak_of_the_cations": 0.346, "closest_pair_across_without_hydrogen": {"atoms": "S–O", "angstrom": 2.74}, "hydrogens_on_no_anion": 0, "oxygens_with_two_or_more_hydrogens": 0, "quench_ps": 15.0, "structure_from_learned_potential": {"lattice_angstrom": [[11.0, 0.0, 0.0], [-5.5, 9.526, 0.0], [0.0, 0.0, 25.009]], "sites_fractional": [["Mo", 0.1612, 0.668, 0.0639], ["S", 0.8271, 0.335, 0.0013], ["S", 0.8261, 0.3331, 0.1251], ["Mo", 0.3276, 0.002, 0.0633], ["S", 0.9915, 0.6674, 0.0032], ["S", 0.9938, 0.669, 0.1257], ["Mo", 0.1614, 0.1682, 0.0633], ["S", 0.8273, 0.8347, 0.0013], ["S", 0.8266, 0.8345, 0.1258], ["Mo", 0.3285, 0.501, 0.062], ["S", 0.9948, 0.169, 0.0019], ["S", 0.9956, 0.1696, 0.1257], ["Mo", 0.4948, 0.8345, 0.0634], ["S", 0.1611, 0.5026, 0.0007], ["S", 0.1647, 0.5017, 0.1244], ["Mo", 0.4938, 0.3341, 0.063], ["S", 0.1594, 0.0005, 0.0013], ["S", 0.1612, 0.0024, 0.1255], ["Mo", 0.6604, 0.6676, 0.0632], ["S", 0.3275, 0.3333, 0.0004], ["S", 0.3278, 0.3355, 0.1247], ["Mo", 0.8274, 0.0012, 0.0638], ["S", 0.495, 0.6688, 0.0004], ["S", 0.4929, 0.6666, 0.1251], ["Mo", 0.6602, 0.1676, 0.0632], ["S", 0.3281, 0.835, 0.0021], ["S", 0.3281, 0.8355, 0.1258], ["Mo", 0.8253, 0.5001, 0.064], ["S", 0.4946, 0.1679, 0.0009], ["S", 0.494, 0.1686, 0.1253], ["Mo", 0.9932, 0.8358, 0.0639], ["S", 0.6603, 0.5007, 0.0012], ["S", 0.6588, 0.5006, 0.1257], ["Mo", 0.9949, 0.3357, 0.0633], ["S", 0.6612, 0.0016, 0.0012], ["S", 0.6604, 0.0017, 0.1256], ["O", 0.7343, 0.6435, 0.8739], ["O", 0.1488, 0.7198, 0.8981], ["O", 0.9257, 0.0403, 0.8817], ["O", 0.0238, 0.6734, 0.3775], ["O", 0.7013, 0.4129, 0.4007], ["O", 0.7221, 0.5358, 0.2956], ["O", 0.1818, 0.5972, 0.457], ["Ca", 0.248, 0.2523, 0.6371], ["Ca", 0.5349, 0.1849, 0.7004], ["O", 0.9625, 0.8609, 0.6835], ["Ti", 0.5945, 0.7398, 0.5667], ["O", 0.1051, 0.8121, 0.4629], ["O", 0.2802, 0.7773, 0.8069], ["O", 0.8794, 0.5575, 0.4825], ["Ti", 0.1557, 0.8752, 0.3894], ["O", 0.048, 0.9351, 0.8028], ["Ca", 0.513, 0.0448, 0.849], ["Ca", 0.1594, 0.1006, 0.8682], ["O", 0.6136, 0.094, 0.4779], ["O", 0.4729, 0.8352, 0.8869], ["O", 0.9854, 0.3298, 0.7818], ["Ti", 0.305, 0.7092, 0.8698], ["O", 0.3125, 0.1545, 0.4683], ["O", 0.3977, 0.6437, 0.3988], ["Ti", 0.9322, 0.7607, 0.4986], ["O", 0.7381, 0.6869, 0.479], ["O", 0.4534, 0.4923, 0.297], ["O", 0.1965, 0.6595, 0.6041], ["O", 0.2379, 0.3354, 0.5094], ["Ca", 0.0196, 0.7006, 0.6448], ["Ti", 0.551, 0.672, 0.4385], ["Ca", 0.0424, 0.7241, 0.8171], ["O", 0.8035, 0.6735, 0.773], ["Ti", 0.6145, 0.4653, 0.6317], ["Ca", 0.1971, 0.9931, 0.5478], ["Ca", 0.5246, 0.8976, 0.35], ["O", 0.1021, 0.1176, 0.7073], ["O", 0.8404, 0.3765, 0.3128], ["O", 0.2608, 0.459, 0.6265], ["Ti", 0.9331, 0.0225, 0.6706], ["O", 0.7619, 0.1687, 0.856], ["Ti", 0.1212, 0.964, 0.7357], ["Ca", 0.3827, 0.826, 0.469], ["O", 0.8731, 0.158, 0.6764], ["O", 0.5801, 0.5638, 0.5797], ["O", 0.1204, 0.7901, 0.7331], ["Ti", 0.4539, 0.4989, 0.7316], ["Ti", 0.2269, 0.5761, 0.6619], ["O", 0.3737, 0.2236, 0.5731], ["Ti", 0.3537, 0.871, 0.6118], ["O", 0.0367, 0.5005, 0.2228], ["O", 0.3682, 0.9303, 0.543], ["Ti", 0.8918, 0.0077, 0.5543], ["O", 0.5001, 0.4762, 0.4512], ["O", 0.216, 0.274, 0.8131], ["O", 0.8676, 0.1191, 0.4133], ["Ca", 0.0097, 0.0154, 0.3098], ["Ti", 0.779, 0.7363, 0.7097], ["O", 0.2499, 0.5244, 0.8563], ["O", 0.6098, 0.8716, 0.4287], ["O", 0.5916, 0.3407, 0.5033], ["O", 0.775, 0.5976, 0.6636], ["O", 0.4753, 0.2608, 0.3346], ["O", 0.3133, 0.0454, 0.7387], ["Ti", 0.8508, 0.2297, 0.3574], ["O", 0.1841, 0.5408, 0.3221], ["Ca", 0.6029, 0.9003, 0.6837], ["O", 0.5147, 0.9912, 0.7565], ["Ti", 0.388, 0.31, 0.5073], ["O", 0.3435, 0.9277, 0.3927], ["Ca", 0.1011, 0.3587, 0.2614], ["O", 0.5269, 0.4934, 0.7934], ["Ca", 0.2448, 0.5257, 0.5398], ["O", 0.5784, 0.6627, 0.7015], ["O", 0.2274, 0.9177, 0.6322], ["Ti", 0.7884, 0.3213, 0.813], ["O", 0.2316, 0.3444, 0.3803], ["Ca", 0.8111, 0.8619, 0.8252], ["O", 0.7591, 0.303, 0.7372], ["O", 0.5166, 0.0242, 0.6383], ["Ti", 0.0096, 0.5655, 0.4343], ["O", 0.658, 0.1411, 0.3566], ["O", 0.1297, 0.8622, 0.3045], ["Ti", 0.679, 0.4919, 0.4627], ["Ti", 0.3448, 0.3221, 0.3255], ["O", 0.0375, 0.0843, 0.6055], ["Ti", 0.6381, 0.6522, 0.307], ["O", 0.9835, 0.9605, 0.5029], ["Ti", 0.7358, 0.0372, 0.468], ["O", 0.7918, 0.9089, 0.7317], ["O", 0.0372, 0.486, 0.6822], ["O", 0.6533, 0.3321, 0.623], ["O", 0.7073, 0.901, 0.5237], ["Ca", 0.5005, 0.165, 0.4185], ["Ca", 0.5637, 0.1622, 0.5603], ["Ca", 0.0021, 0.6092, 0.2911], ["O", 0.468, 0.6757, 0.5062], ["O", 0.894, 0.1502, 0.5199], ["Ti", 0.2104, 0.5001, 0.3866], ["O", 0.9272, 0.1758, 0.3067], ["O", 0.6613, 0.6817, 0.3748], ["O", 0.3474, 0.764, 0.6915], ["O", 0.1058, 0.0054, 0.387], ["Ti", 0.1801, 0.403, 0.8001], ["O", 0.4783, 0.7641, 0.6058], ["O", 0.9924, 0.4041, 0.4016], ["O", 0.3161, 0.0301, 0.8827], ["O", 0.2095, 0.2211, 0.2795], ["Ti", 0.6975, 0.5236, 0.8249], ["Ti", 0.3282, 0.8743, 0.7428], ["Ca", 0.0939, 0.1629, 0.4474], ["O", 0.4666, 0.3724, 0.6852], ["O", 0.6229, 0.307, 0.8281], ["O", 0.5416, 0.7593, 0.2844], ["Ti", 0.9194, 0.3161, 0.7125], ["O", 0.9704, 0.761, 0.5647], ["O", 0.8725, 0.5041, 0.8286], ["O", 0.7747, 0.8936, 0.619], ["Ti", 0.6798, 0.3747, 0.3298], ["O", 0.2809, 0.4926, 0.7367], ["O", 0.8033, 0.8203, 0.276], ["H", 0.9592, 0.4594, 0.1983], ["H", 0.212, 0.9316, 0.2861], ["H", 0.7669, 0.8532, 0.2478], ["H", 0.4467, 0.6862, 0.2769], ["H", 0.0966, 0.6732, 0.9299], ["H", 0.2737, 0.9473, 0.9049], ["H", 0.8306, 0.1385, 0.8632], ["H", 0.8917, 0.0321, 0.9177]]}, "structure_after_r2scan": {"lattice_angstrom": [[11.0, 0.0, 0.0], [-5.5, 9.526, 0.0], [0.0, 0.0, 25.009]], "sites_fractional": [["Mo", 0.1835, 0.6069, 0.0733], ["S", 0.8511, 0.2738, 0.0101], ["S", 0.8475, 0.2714, 0.1344], ["Mo", 0.3503, 0.9403, 0.0721], ["S", 0.0162, 0.6061, 0.0108], ["S", 0.0168, 0.6094, 0.1345], ["Mo", 0.1848, 0.1079, 0.0734], ["S", 0.8497, 0.7743, 0.0099], ["S", 0.8508, 0.7736, 0.1352], ["Mo", 0.3508, 0.4405, 0.0732], ["S", 0.018, 0.108, 0.0114], ["S", 0.0169, 0.1068, 0.136], ["Mo", 0.5172, 0.7732, 0.0725], ["S", 0.1837, 0.4401, 0.0108], ["S", 0.1843, 0.4408, 0.136], ["Mo", 0.5172, 0.2737, 0.0724], ["S", 0.1838, 0.9423, 0.0102], ["S", 0.1841, 0.9401, 0.1352], ["Mo", 0.684, 0.6071, 0.0727], ["S", 0.3502, 0.2744, 0.0103], ["S", 0.3517, 0.2741, 0.1357], ["Mo", 0.85, 0.9401, 0.073], ["S", 0.5169, 0.6062, 0.0102], ["S", 0.5179, 0.6077, 0.1355], ["Mo", 0.683, 0.1058, 0.0719], ["S", 0.3498, 0.772, 0.0103], ["S", 0.3508, 0.7744, 0.1351], ["Mo", 0.8497, 0.4399, 0.0728], ["S", 0.5169, 0.107, 0.0094], ["S", 0.517, 0.1064, 0.1345], ["Mo", 0.017, 0.775, 0.0721], ["S", 0.6837, 0.4405, 0.01], ["S", 0.6836, 0.44, 0.1352], ["Mo", 0.0171, 0.2742, 0.0735], ["S", 0.6839, 0.9393, 0.0097], ["S", 0.6831, 0.9401, 0.1352], ["O", 0.7373, 0.6842, 0.8741], ["O", 0.1596, 0.7634, 0.9019], ["O", 0.9367, 0.0825, 0.8816], ["O", 0.996, 0.6663, 0.3761], ["O", 0.7126, 0.4296, 0.3977], ["O", 0.7125, 0.5566, 0.2941], ["O", 0.1344, 0.5774, 0.4524], ["Ca", 0.2601, 0.2736, 0.633], ["Ca", 0.5529, 0.216, 0.697], ["O", 0.9739, 0.8972, 0.6828], ["Ti", 0.5605, 0.7352, 0.5596], ["O", 0.091, 0.8264, 0.4616], ["O", 0.2995, 0.844, 0.8107], ["O", 0.8583, 0.5642, 0.4811], ["Ti", 0.129, 0.8677, 0.3865], ["O", 0.0635, 0.9782, 0.8028], ["Ca", 0.5171, 0.0875, 0.8447], ["Ca", 0.1695, 0.1433, 0.867], ["O", 0.621, 0.1235, 0.4751], ["O", 0.4881, 0.8879, 0.8891], ["O", 0.0067, 0.3856, 0.7824], ["Ti", 0.3209, 0.7633, 0.871], ["O", 0.2959, 0.1556, 0.4574], ["O", 0.3657, 0.6439, 0.3985], ["Ti", 0.917, 0.769, 0.4969], ["O", 0.7182, 0.6946, 0.4714], ["O", 0.4289, 0.4883, 0.2902], ["O", 0.2016, 0.6825, 0.5954], ["O", 0.2175, 0.3375, 0.4956], ["Ca", 0.0305, 0.7307, 0.6451], ["Ti", 0.5286, 0.6759, 0.4344], ["Ca", 0.0548, 0.7666, 0.8181], ["O", 0.8187, 0.7157, 0.7746], ["Ti", 0.6329, 0.502, 0.632], ["Ca", 0.1869, 0.0001, 0.5418], ["Ca", 0.4923, 0.8741, 0.3492], ["O", 0.1204, 0.1539, 0.7049], ["O", 0.7999, 0.3601, 0.3067], ["O", 0.2571, 0.4732, 0.6192], ["Ti", 0.9429, 0.0614, 0.6694], ["O", 0.7681, 0.2075, 0.8537], ["Ti", 0.133, 0.0029, 0.7348], ["Ca", 0.3329, 0.8054, 0.4674], ["O", 0.9011, 0.2079, 0.6791], ["O", 0.5887, 0.5877, 0.5784], ["O", 0.13, 0.8265, 0.7334], ["Ti", 0.468, 0.5292, 0.729], ["Ti", 0.2459, 0.6101, 0.6522], ["O", 0.3558, 0.2299, 0.5624], ["Ti", 0.3596, 0.8968, 0.6066], ["O", 0.9922, 0.4553, 0.2239], ["O", 0.3702, 0.9492, 0.5368], ["Ti", 0.8824, 0.0219, 0.5559], ["O", 0.4842, 0.4824, 0.4406], ["O", 0.229, 0.3223, 0.8156], ["O", 0.8446, 0.11, 0.4109], ["Ca", 0.9893, 0.0026, 0.3003], ["Ti", 0.7934, 0.7746, 0.7101], ["O", 0.275, 0.5852, 0.8516], ["O", 0.5755, 0.87, 0.4334], ["O", 0.5711, 0.3497, 0.4962], ["O", 0.7906, 0.6287, 0.6666], ["O", 0.4672, 0.271, 0.3364], ["O", 0.3268, 0.0815, 0.7338], ["Ti", 0.8204, 0.2107, 0.352], ["O", 0.1639, 0.547, 0.3192], ["Ca", 0.6041, 0.9216, 0.6821], ["O", 0.5268, 0.0255, 0.7513], ["Ti", 0.3677, 0.3105, 0.4964], ["O", 0.3166, 0.9175, 0.3895], ["Ca", 0.0985, 0.354, 0.2642], ["O", 0.5378, 0.5268, 0.7919], ["Ca", 0.194, 0.501, 0.5343], ["O", 0.5914, 0.6936, 0.6989], ["O", 0.2298, 0.9398, 0.6258], ["Ti", 0.8001, 0.3645, 0.8119], ["O", 0.2067, 0.3443, 0.3713], ["Ca", 0.8219, 0.9038, 0.8243], ["O", 0.7775, 0.3494, 0.7356], ["O", 0.5214, 0.0496, 0.6329], ["Ti", 0.9597, 0.5381, 0.4274], ["O", 0.6309, 0.1106, 0.3534], ["O", 0.1047, 0.8485, 0.2993], ["Ti", 0.6635, 0.5015, 0.4568], ["Ti", 0.3294, 0.3205, 0.3226], ["O", 0.0399, 0.1128, 0.6022], ["Ti", 0.6099, 0.6568, 0.2988], ["O", 0.9649, 0.9661, 0.5022], ["Ti", 0.7189, 0.0402, 0.4677], ["O", 0.801, 0.9435, 0.7324], ["O", 0.0593, 0.5309, 0.6787], ["O", 0.6575, 0.361, 0.6182], ["O", 0.6904, 0.9023, 0.5269], ["Ca", 0.4844, 0.1528, 0.4131], ["Ca", 0.5609, 0.187, 0.5556], ["Ca", 0.989, 0.5993, 0.2884], ["O", 0.4304, 0.6634, 0.5051], ["O", 0.8765, 0.1568, 0.5192], ["Ti", 0.182, 0.4967, 0.3836], ["O", 0.9102, 0.1681, 0.3023], ["O", 0.6248, 0.7024, 0.3662], ["O", 0.3458, 0.7937, 0.6892], ["O", 0.075, 0.9945, 0.3799], ["Ti", 0.2008, 0.4543, 0.7981], ["O", 0.469, 0.7734, 0.6085], ["O", 0.9606, 0.3885, 0.3919], ["O", 0.3308, 0.0829, 0.8885], ["O", 0.1997, 0.2107, 0.2767], ["Ti", 0.7093, 0.5658, 0.8253], ["Ti", 0.337, 0.9108, 0.7402], ["Ca", 0.0701, 0.1536, 0.4396], ["O", 0.4795, 0.4025, 0.6821], ["O", 0.6322, 0.3452, 0.8248], ["O", 0.507, 0.7558, 0.2748], ["Ti", 0.9421, 0.3667, 0.7126], ["O", 0.9584, 0.7679, 0.5627], ["O", 0.882, 0.5462, 0.8313], ["O", 0.7863, 0.9414, 0.6244], ["Ti", 0.6646, 0.3927, 0.3267], ["O", 0.2967, 0.5244, 0.7323], ["O", 0.7702, 0.8239, 0.2663], ["H", 0.8935, 0.3851, 0.2263], ["H", 0.1907, 0.9141, 0.2816], ["H", 0.7285, 0.8672, 0.2451], ["H", 0.4135, 0.6827, 0.2656], ["H", 0.0983, 0.695, 0.9278], ["H", 0.2878, 0.9989, 0.91], ["H", 0.8364, 0.1775, 0.862], ["H", 0.901, 0.0755, 0.9173]]}, "definitions": "The barrier for holes is the channel's valence edge less the insulator's, and that for electrons is the insulator's conduction edge less the channel's. By our own rule, the glass's valence edge passes over one filled level for every 20 anions, which in oxides usually puts it 0.2 to 0.7 eV under the highest, and with nitrogen can put it further. Its conduction edge passes over up to as many empty levels that are spread over fewer than ten atoms.", "run_times": ["r²SCAN and HSE06 on the channel in our DFT code, 2 runs (3 to 12 atoms): 8 to 30 s each on 16 vCPUs (AMD EPYC, Intel Xeon).", "melt, quench and vibrations of the glass with PET-MAD, 6 runs (104 atoms): 1,650 to 1,858 s each on 4 vCPUs (AMD EPYC).", "r²SCAN relaxation of the glass in our DFT code, 6 runs (104 atoms): 216 to 1,390 s each on 16 vCPUs (AMD EPYC, Intel Xeon).", "levels of the glass in our DFT code, once with HSE06 and twice with dielectric-dependent PBE0, 6 runs (104 atoms): 281 to 527 s each on 16 vCPUs (AMD EPYC, Intel Xeon).", "melt and quench of the film with PET-MAD, 16 runs (129 atoms): 1,978 to 2,831 s each on 4 vCPUs (AMD EPYC).", "relaxation of the sheet on the film with PET-MAD and D3, 16 runs (165 atoms): 422 to 698 s each on 4 vCPUs (AMD EPYC).", "r²SCAN+rVV10 relaxation of the stack in our DFT code, 15 runs (165 atoms): 76 to 164 s each on 16 vCPUs (AMD EPYC, Intel Xeon).", "r²SCAN+rVV10 relaxation of the stack in our DFT code, with no result as it stopped with an error, 2 runs: 243 to 334 s each on 16 vCPUs (AMD EPYC)."]}